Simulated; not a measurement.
{"formula": "Y3In4", "space_group": "R-3", "property": "orbital make-up of the electronic states", "method": {"name": "r²SCAN, with Löwdin's projections of the states", "program": "our DFT code", "known_error": "In our tests on 61 crystals, our DFT code and VASP agreed within 0.05 eV on a centre and 1 point on a share nine times in ten, but another choice of orbitals often changes a share by 10 to 60% of itself, and typically moves a centre by 0.1 eV, or by 0.3 for an early metal's d and 0.7 for a metal's p."}, "notes": ["Our DFT code projects the states on free atoms' orbitals, made orthogonal by Löwdin's method, and our own script averages over energy, so counts and shares are approximate.", "A shell's centre is the mean energy of the middle 80% of its filled states, over all its element's atoms, and its marks are the means around their 10% and 90% points. Its count includes its share of the bonds, so a formally empty shell has one too.", "Energies are from the Fermi level, and states are counted down to −17 eV. A shell may have gaps between its marks, so its centre is a mean and needn't be a level. Weight in a distant band can pull a mark far out, and the centre too.", "Densities of states are of both spins, and are converged to about 5%, except beside narrow peaks and in dips. Those at the Fermi level are averaged over about 0.1 eV, so beside a steep edge they take in its tail.", "The rest of the states lies in shells that aren't named, such as most elements' outer s, or in no orbital, as between the atoms. Most metals' empty p shells aren't projected on, so their neighbours' counts and shares take in part of that weight.", "The d shell of Y is wide enough to take in part of the neighbours' states, so its weight in the filled states and at the Fermi level can be too high.", "These states are calculated without spin–orbit coupling, which would split In 5p."], "structure": {"cell": {"a": 14.089, "c": 6.397}, "sites": [["Y", "18f", 0.0478, 0.215, 0.2294], ["In", "3a", 0, 0, 0], ["In", "3b", 0, 0, 0.5], ["In", "18f", 0.0564, 0.2651, 0.707]], "relaxed_in": "r²SCAN", "starting_structure": "a calculated one from the Alexandria database"}, "values": {"filled_shells": {"Y 4d": {"electrons_per_atom": 2.1, "centre_eV": -1.93, "lower_mark_eV": -5.6, "upper_mark_eV": -0.3}, "In 5s": {"electrons_per_atom": 1.2, "centre_eV": -5.7, "lower_mark_eV": -7.6, "upper_mark_eV": -2.6}, "In 5p": {"electrons_per_atom": 2.1, "centre_eV": -2.34, "lower_mark_eV": -6.0, "upper_mark_eV": -0.6}}, "states_at_the_fermi_level_per_eV_per_atom": 0.67, "mean_states_per_eV_per_atom_in_ranges_from_the_fermi_level": {"−1.5 to 0 eV": 0.6, "−0.3 to 0 eV": 0.56, "0 to 0.3 eV": 0.66, "0 to 1.5 eV": 0.63}, "shares_at_the_fermi_level_percent": {"Y 4d": 59, "In 5p": 33, "In 5s": 4, "the rest": 4}, "states_at_the_fermi_level_per_eV_per_atom_of_its_element": {"Y 4d": 0.92, "In 5s": 0.044, "In 5p": 0.39}}, "ground_state": {"method": "r²SCAN", "program": "our DFT code", "energy_above_hull_meV_per_atom": 37, "magnetic_order": "none"}, "notes_on_the_results": {"notes": ["Within 1.5 eV of the Fermi level the density of states, per eV and atom and averaged over about 0.1 eV, is highest (0.84) at +1.45 eV. Within 1.5 eV of the Fermi level it is lowest (0.48) at −1.15 eV."]}, "run_times": {"this_property": ["Our DFT code, r²SCAN single point with density of states (14 atoms, 7×7×7 k-mesh, 12×12×12 k-mesh for the density of states): 77 s on 16 vCPUs (AMD EPYC)."]}}